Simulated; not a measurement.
{"pair": "Al–Mo", "atomic_numbers": [13, 42], "series": ["Short-range repulsion between Al and another atom", "Short-range repulsion between Mo and another atom"], "about": "The energy of two neutral atoms as they're pushed together, over that of the separate atoms in the same method. It sets how an ion scatters and slows in plasma etching, sputtering and implantation. Each value is that of the lowest electronic state found with the nuclei at rest. A real collision can be too fast to stay in that state, and can eject electrons, and in a solid the neighbours change the last few eV.", "method": "All-electron calculations in PySCF, spin-unrestricted, with scalar relativity (spin-free X2C), Gaussian nuclei, density fitting and no spin–orbit coupling. The basis is Dyall's uncontracted all-electron triple-zeta one, to which we added even-tempered diffuse functions, and d and f functions in its gaps. It has no counterpoise correction. Of the functionals, r²SCAN is the main one, and only ωB97M-V has a term for dispersion.", "search": "At each distance r²SCAN searched the spins and the numbers of filled σ, π, δ and φ orbitals, in the like double-zeta basis, with real orbitals and the symmetry C2v. It moved one electron at a time, tried the neighbouring distances' configurations and orbitals, and tried opposite spins on the two atoms. The other methods ranked up to twelve of its configurations within 2 eV of its lowest, in that basis. Its own lowest few and each of theirs were then run in the triple-zeta basis, where each method gives its lowest. They all start from r²SCAN's orbitals, so they can miss a state that it puts higher or lacks, as where Hartree–Fock would part the two spins further, or slide into another of the same symmetry. No solution's stability was tested, so one may be a saddle point, and too high. For each free atom, up to eight within 2 eV were run in every method. A d-block atom was also run from every high-spin filling of its s and d orbitals, and of their hybrids. Under about 100 eV, Hartree–Fock then made a like search of its own for the pair, and gives the lower of its two results. MP2 and CCSD(T) weren't run on that search's states.", "correlated_methods": "CCSD(T) is unrestricted MP2 in the triple-zeta basis, plus the difference between CCSD(T) and MP2 in the double-zeta one, without its highest empty orbitals. For the pair it's the lowest over the configurations that are lowest in r²SCAN, ωB97M-V or MP2. A run with an amplitude over 0.6 has broken down, and isn't counted, for the pair or for an atom. CCSD(T) also needs the same Hartree–Fock determinant in both bases. So under 100 eV it isn't given where a jump in the difference between their MP2 correlation energies suggests otherwise, as at about 0.2% of points. MP2 and CCSD(T) correlate the outer 35 of the 55 electrons, and are given only at distances where a gap still lies between those and the rest. In MP2 tests of four heavy pairs that freeze shallow shells, that raised the repulsion by up to 4% at 20 to 110 eV, and by up to 16% at a few eV.", "formulas": "ZBL, Kr–C and Molière aren't calculations of this pair. They're the general screened Coulomb formulas that simulators of sputtering and implantation use, with the last two on Firsov's screening length, as in SDTrimSP's manual (Mutzke et al., report IPP 2019-02).", "numerical_checks": "A sample of 89 pairs was searched again, about twice as widely. Atoms with open d shells are the hardest to search, and there is one such atom in 39 of those pairs, and two in 14. Of the sample's 1845 distances, the second search was over 0.05 eV lower at 5 (at worst by 0.08 eV, for Mg–La at 2.2 Å, or 4% of its energy of 2.11 eV), and the first at 4 (at worst by 0.12 eV, for Br–Zr at 2 Å, or 7.1% of its energy of -1.67 eV). At 24 test geometries of 12 pairs, a much finer grid, exact integrals on the same density, and dropping fewer nearly dependent functions each moved r²SCAN's repulsion by at most 0.004 eV, and at most 0.7%.", "lab_check": "This sort of pair hasn't been checked against measurements, which we have only for pairs of noble gases. Pairs of noble gases missed our check against 26 curves of 14 pairs, which were fitted to the scattering of fast beams between 1954 and 1974, and mostly come from one review (Leonas, Sov. Phys. Usp. 15, 266 (1973)). At the middles of those curves, from 0.4 to 78 eV, r²SCAN's closest approach is off by a mean 5.4% (the mark was 5%, the signed mean is +3.7% and the worst 13%), CCSD(T)'s by 5.4% and the ZBL formula's by 9.7%. In its changes between pairs, of a mean 0.61 Å, r²SCAN is off by 21% (the mark was a third), with the right sign in 219 of the 222 over 0.1 Å.", "doubts": ["Some of these results are doubtful; see the notes after them."], "free_atoms_in_r²SCAN": {"Al": {"spin": 1, "highest_filled_level_eV": -3.33}, "Mo": {"spin": 6, "highest_filled_level_eV": -4.82}}, "energies_eV": [{"distance_Å": 0.2, "r²SCAN": 10087.4, "LDA": 10068.5, "PBE0": 10084.2, "ωB97M-V": 10088.1, "Hartree–Fock": 10102.3, "ZBL": 9929.0, "Kr–C": 9838.0, "Molière": 9545.6}, {"distance_Å": 0.25, "r²SCAN": 6192.0, "LDA": 6177.2, "PBE0": 6189.4, "ωB97M-V": 6192.5, "Hartree–Fock": 6202.3, "MP2": 6194.0, "CCSD(T)": 6195.5, "ZBL": 6142.5, "Kr–C": 6143.3, "Molière": 6083.8}, {"distance_Å": 0.3, "r²SCAN": 4037.0, "LDA": 4024.4, "PBE0": 4035.0, "ωB97M-V": 4037.4, "Hartree–Fock": 4045.8, "MP2": 4038.0, "CCSD(T)": 4039.3, "ZBL": 4020.6, "Kr–C": 4059.1, "Molière": 4140.3}, {"distance_Å": 0.35, "r²SCAN": 2781.9, "LDA": 2770.6, "PBE0": 2780.3, "ωB97M-V": 2782.4, "Hartree–Fock": 2790.8, "MP2": 2782.8, "CCSD(T)": 2784.1, "ZBL": 2744.2, "Kr–C": 2791.3, "Molière": 2949.7}, {"distance_Å": 0.4, "r²SCAN": 2002.8, "LDA": 1992.5, "PBE0": 2001.6, "ωB97M-V": 2003.3, "Hartree–Fock": 2012.4, "MP2": 2003.6, "CCSD(T)": 2005.1, "ZBL": 1935.2, "Kr–C": 1978.4, "Molière": 2171.5}, {"distance_Å": 0.45, "r²SCAN": 1466.9, "LDA": 1458.0, "PBE0": 1465.8, "ωB97M-V": 1467.2, "Hartree–Fock": 1475.8, "MP2": 1466.7, "CCSD(T)": 1468.2, "ZBL": 1401.2, "Kr–C": 1436.6, "Molière": 1637.2}, {"distance_Å": 0.5, "r²SCAN": 1071.5, "LDA": 1064.3, "PBE0": 1070.5, "ωB97M-V": 1071.5, "Hartree–Fock": 1077.4, "MP2": 1070.9, "CCSD(T)": 1071.4, "ZBL": 1036.8, "Kr–C": 1064.1, "Molière": 1256.5}, {"distance_Å": 0.6, "r²SCAN": 599.8, "LDA": 594.4, "PBE0": 599.2, "ωB97M-V": 599.6, "Hartree–Fock": 604.1, "MP2": 599.0, "CCSD(T)": 599.3, "ZBL": 597.5, "Kr–C": 612.8, "Molière": 768.5}, {"distance_Å": 0.7, "r²SCAN": 365.7, "LDA": 361.2, "PBE0": 365.4, "ωB97M-V": 365.6, "Hartree–Fock": 370.1, "MP2": 365.6, "CCSD(T)": 365.7, "ZBL": 362.7, "Kr–C": 371.2, "Molière": 486.5}, {"distance_Å": 0.8, "r²SCAN": 236.6, "LDA": 232.4, "PBE0": 236.2, "ωB97M-V": 236.2, "Hartree–Fock": 241.2, "MP2": 236.1, "CCSD(T)": 236.5, "ZBL": 228.8, "Kr–C": 233.7, "Molière": 315.1}, {"distance_Å": 0.9, "r²SCAN": 156.5, "LDA": 152.7, "PBE0": 156.2, "ωB97M-V": 156.1, "Hartree–Fock": 161.8, "MP2": 156.8, "CCSD(T)": 156.8, "ZBL": 148.7, "Kr–C": 151.6, "Molière": 207.6}, {"distance_Å": 1.0, "r²SCAN": 102.8, "LDA": 99.53, "PBE0": 102.6, "ωB97M-V": 102.4, "Hartree–Fock": 107.8, "MP2": 102.5, "CCSD(T)": 102.9, "ZBL": 99.03, "Kr–C": 100.6, "Molière": 138.5}, {"distance_Å": 1.1, "r²SCAN": 66.71, "LDA": 63.78, "PBE0": 66.47, "ωB97M-V": 66.21, "Hartree–Fock": 71.22, "MP2": 66.26, "CCSD(T)": 66.69, "ZBL": 67.29, "Kr–C": 67.99, "Molière": 93.37}, {"distance_Å": 1.2, "r²SCAN": 43.28, "LDA": 40.88, "PBE0": 43.16, "ωB97M-V": 42.9, "Hartree–Fock": 47.0, "MP2": 42.96, "CCSD(T)": 43.36, "ZBL": 46.53, "Kr–C": 46.59, "Molière": 63.47}, {"distance_Å": 1.3, "r²SCAN": 27.89, "LDA": 25.88, "PBE0": 27.88, "ωB97M-V": 27.65, "Hartree–Fock": 31.59, "MP2": 27.68, "CCSD(T)": 28.02, "ZBL": 32.7, "Kr–C": 32.28, "Molière": 43.45}, {"distance_Å": 1.4, "r²SCAN": 17.96, "LDA": 16.21, "PBE0": 18.01, "ωB97M-V": 17.76, "Hartree–Fock": 21.64, "MP2": 17.59, "CCSD(T)": 18.04, "ZBL": 23.31, "Kr–C": 22.56, "Molière": 29.92}, {"distance_Å": 1.5, "r²SCAN": 11.49, "LDA": 9.929, "PBE0": 11.56, "ωB97M-V": 11.31, "Hartree–Fock": 15.0, "MP2": 11.17, "CCSD(T)": 11.57, "ZBL": 16.84, "Kr–C": 15.88, "Molière": 20.71}, {"distance_Å": 1.6, "r²SCAN": 7.242, "LDA": 5.808, "PBE0": 7.325, "ωB97M-V": 7.083, "Hartree–Fock": 10.61, "MP2": 7.117, "CCSD(T)": 7.335, "ZBL": 12.32, "Kr–C": 11.25, "Molière": 14.4}, {"distance_Å": 1.8, "r²SCAN": 2.621, "LDA": 1.304, "PBE0": 2.692, "ωB97M-V": 2.49, "Hartree–Fock": 5.427, "MP2": 2.969, "CCSD(T)": 2.732, "ZBL": 6.817, "Kr–C": 5.723, "Molière": 7.04}, {"distance_Å": 2.0, "r²SCAN": 0.427, "LDA": -0.551, "PBE0": 0.558, "ωB97M-V": 0.633, "Hartree–Fock": 2.599, "MP2": 0.885, "CCSD(T)": 0.637, "ZBL": 3.92, "Kr–C": 2.954, "Molière": 3.485}, {"distance_Å": 2.2, "r²SCAN": -0.72, "LDA": -1.586, "PBE0": -0.58, "ωB97M-V": -0.429, "Hartree–Fock": 1.122, "MP2": -0.457, "CCSD(T)": -0.472, "ZBL": 2.327, "Kr–C": 1.541, "Molière": 1.742}, {"distance_Å": 2.4, "r²SCAN": -1.108, "LDA": -1.86, "PBE0": -0.966, "ωB97M-V": -1.035, "Hartree–Fock": 0.384, "MP2": -0.782, "CCSD(T)": -1.044, "ZBL": 1.418, "Kr–C": 0.812, "Molière": 0.878}], "closest_approach": {"about": "The turning point of a head-on collision with that energy in the centre-of-mass frame, by interpolating each method's energies.", "values": [{"energy_eV": 1, "distance_Å": {"r²SCAN": 1.933, "LDA": 1.824, "PBE0": 1.946, "ωB97M-V": 1.949, "Hartree–Fock": 2.224, "MP2": 1.987, "CCSD(T)": 1.954, "ZBL": 2.546, "Kr–C": 2.335, "Molière": 2.362}, "formulas'_errors_in_%_of_r²SCAN's_distance": {"ZBL": 31.7, "Kr–C": 20.8, "Molière": 22.2}, "of_the_methods_but_Hartree–Fock": {"spread_in_%_of_r²SCAN's_distance": 8.4, "against_ZBL": "all stop the atoms closer together"}}, {"energy_eV": 3, "distance_Å": {"r²SCAN": 1.776, "LDA": 1.703, "PBE0": 1.78, "ωB97M-V": 1.766, "Hartree–Fock": 1.963, "MP2": 1.798, "CCSD(T)": 1.783, "ZBL": 2.101, "Kr–C": 1.995, "Molière": 2.043}, "formulas'_errors_in_%_of_r²SCAN's_distance": {"ZBL": 18.3, "Kr–C": 12.3, "Molière": 15.0}, "of_the_methods_but_Hartree–Fock": {"spread_in_%_of_r²SCAN's_distance": 5.3, "against_ZBL": "all stop the atoms closer together"}}, {"energy_eV": 10, "distance_Å": {"r²SCAN": 1.53, "LDA": 1.499, "PBE0": 1.532, "ωB97M-V": 1.527, "Hartree–Fock": 1.617, "MP2": 1.524, "CCSD(T)": 1.532, "ZBL": 1.669, "Kr–C": 1.634, "Molière": 1.701}, "formulas'_errors_in_%_of_r²SCAN's_distance": {"ZBL": 9.1, "Kr–C": 6.8, "Molière": 11.2}, "of_the_methods_but_Hartree–Fock": {"spread_in_%_of_r²SCAN's_distance": 2.2, "against_ZBL": "all stop the atoms closer together"}}, {"energy_eV": 30, "distance_Å": {"r²SCAN": 1.283, "LDA": 1.268, "PBE0": 1.283, "ωB97M-V": 1.281, "Hartree–Fock": 1.313, "MP2": 1.282, "CCSD(T)": 1.284, "ZBL": 1.325, "Kr–C": 1.32, "Molière": 1.399}, "formulas'_errors_in_%_of_r²SCAN's_distance": {"ZBL": 3.2, "Kr–C": 2.9, "Molière": 9.0}, "of_the_methods_but_Hartree–Fock": {"spread_in_%_of_r²SCAN's_distance": 1.3, "against_ZBL": "all stop the atoms closer together"}}, {"energy_eV": 100, "distance_Å": {"r²SCAN": 1.007, "LDA": 0.999, "PBE0": 1.006, "ωB97M-V": 1.006, "Hartree–Fock": 1.018, "MP2": 1.006, "CCSD(T)": 1.007, "ZBL": 0.998, "Kr–C": 1.002, "Molière": 1.082}, "formulas'_errors_in_%_of_r²SCAN's_distance": {"ZBL": -0.9, "Kr–C": -0.5, "Molière": 7.5}, "of_the_methods_but_Hartree–Fock": {"spread_in_%_of_r²SCAN's_distance": 0.8, "against_ZBL": "all stop the atoms farther apart"}}, {"energy_eV": 300, "distance_Å": {"r²SCAN": 0.744, "LDA": 0.741, "PBE0": 0.744, "ωB97M-V": 0.744, "Hartree–Fock": 0.748, "MP2": 0.744, "CCSD(T)": 0.744, "ZBL": 0.74, "Kr–C": 0.745, "Molière": 0.812}, "formulas'_errors_in_%_of_r²SCAN's_distance": {"ZBL": -0.5, "Kr–C": 0.1, "Molière": 9.0}, "of_the_methods_but_Hartree–Fock": {"spread_in_%_of_r²SCAN's_distance": 0.4, "against_ZBL": "all stop the atoms farther apart"}}, {"energy_eV": 1000, "distance_Å": {"r²SCAN": 0.511, "LDA": 0.51, "PBE0": 0.511, "ωB97M-V": 0.511, "Hartree–Fock": 0.512, "MP2": 0.511, "CCSD(T)": 0.511, "ZBL": 0.506, "Kr–C": 0.511, "Molière": 0.545}, "formulas'_errors_in_%_of_r²SCAN's_distance": {"ZBL": -1.0, "Kr–C": -0.1, "Molière": 6.7}, "of_the_methods_but_Hartree–Fock": {"spread_in_%_of_r²SCAN's_distance": 0.2, "against_ZBL": "all stop the atoms farther apart"}}, {"energy_eV": 3000, "distance_Å": {"r²SCAN": 0.3393, "LDA": 0.3388, "PBE0": 0.3392, "ωB97M-V": 0.3393, "Hartree–Fock": 0.3397, "MP2": 0.3394, "CCSD(T)": 0.3394, "ZBL": 0.3379, "Kr–C": 0.34, "Molière": 0.3474}, "formulas'_errors_in_%_of_r²SCAN's_distance": {"ZBL": -0.4, "Kr–C": 0.2, "Molière": 2.4}, "of_the_methods_but_Hartree–Fock": {"spread_in_%_of_r²SCAN's_distance": 0.2, "against_ZBL": "all stop the atoms farther apart"}}]}, "momentum_transfer_cross_section": {"about": "The classical scattering integral of 1 − cos θ over the impact area, at that energy in the centre-of-mass frame, by our own quadrature. A calculated curve counts only where it's positive, so the pair's attraction is left out. The nuclear stopping is the energy that the moving atom loses to one at rest, integrated over the impact area, and so is that area times half its loss in a head-on collision. It's for the elements' mean masses, and leaves out electronic stopping.", "values": [{"energy_eV": 100, "area_Å²": {"r²SCAN": 3.74, "LDA": 3.68, "PBE0": 3.73, "ωB97M-V": 3.72, "Hartree–Fock": 3.82, "MP2": 3.72, "CCSD(T)": 3.74, "ZBL": 3.73, "Kr–C": 3.76, "Molière": 4.33}, "formulas'_errors_in_%_of_r²SCAN's_area": {"ZBL": -0.2, "Kr–C": 0.6, "Molière": 15.9}, "nuclear_stopping": {"Al on Mo": {"energy_in_the_laboratory_eV": 128, "eV_Å²": {"r²SCAN": 164.0, "ZBL": 164.0}}, "Mo on Al": {"energy_in_the_laboratory_eV": 456, "eV_Å²": {"r²SCAN": 583.0, "ZBL": 582.0}}}}, {"energy_eV": 300, "area_Å²": {"r²SCAN": 2.19, "LDA": 2.17, "PBE0": 2.19, "ωB97M-V": 2.19, "Hartree–Fock": 2.21, "MP2": 2.19, "CCSD(T)": 2.19, "ZBL": 2.13, "Kr–C": 2.15, "Molière": 2.55}, "formulas'_errors_in_%_of_r²SCAN's_area": {"ZBL": -2.9, "Kr–C": -1.7, "Molière": 16.4}, "nuclear_stopping": {"Al on Mo": {"energy_in_the_laboratory_eV": 384, "eV_Å²": {"r²SCAN": 288.0, "ZBL": 280.0}}, "Mo on Al": {"energy_in_the_laboratory_eV": 1367, "eV_Å²": {"r²SCAN": 1030.0, "ZBL": 995.0}}}}, {"energy_eV": 1000, "area_Å²": {"r²SCAN": 1.05, "LDA": 1.05, "PBE0": 1.05, "ωB97M-V": 1.05, "Hartree–Fock": 1.06, "MP2": 1.05, "CCSD(T)": 1.05, "ZBL": 1.04, "Kr–C": 1.06, "Molière": 1.24}, "formulas'_errors_in_%_of_r²SCAN's_area": {"ZBL": -1.2, "Kr–C": 0.5, "Molière": 17.5}, "nuclear_stopping": {"Al on Mo": {"energy_in_the_laboratory_eV": 1281, "eV_Å²": {"r²SCAN": 463.0, "ZBL": 457.0}}, "Mo on Al": {"energy_in_the_laboratory_eV": 4556, "eV_Å²": {"r²SCAN": 1640.0, "ZBL": 1630.0}}}}, {"energy_eV": 3000, "area_Å²": {"r²SCAN": 0.501, "LDA": 0.499, "PBE0": 0.5, "ωB97M-V": 0.501, "Hartree–Fock": 0.502, "MP2": 0.501, "CCSD(T)": 0.501, "ZBL": 0.489, "Kr–C": 0.497, "Molière": 0.545}, "formulas'_errors_in_%_of_r²SCAN's_area": {"ZBL": -2.3, "Kr–C": -0.6, "Molière": 8.8}, "nuclear_stopping": {"Al on Mo": {"energy_in_the_laboratory_eV": 3844, "eV_Å²": {"r²SCAN": 659.0, "ZBL": 644.0}}, "Mo on Al": {"energy_in_the_laboratory_eV": 13668, "eV_Å²": {"r²SCAN": 2340.0, "ZBL": 2290.0}}}}]}, "electronic_states": {"about": "In r²SCAN. The screening is the energy as a share of the bare nuclei's repulsion. The spin is the excess of electrons with one spin over those with the other, or 2S. Where S² is well over S(S + 1), the determinant mixes several spin states, and its spin needn't be the true ground state's. Other methods' spins are given where their lowest configuration's differs. A dipole is positive if the second atom's end is. The next configuration's energy is over the lowest's, and is given only where one that was run lies within 1 eV. It has to differ in its numbers of σ, π, δ or φ electrons, or of doubly filled orbitals.", "values": [{"distance_Å": 0.2, "screening": 0.257, "electrons": "23 σ, 24 π, 8 δ", "spin": 1, "S²": 0.75, "highest_filled_level_eV": -2.83, "dipole_D": -2.19, "next_configuration_eV": 0.51, "starts_tried": 7}, {"distance_Å": 0.25, "screening": 0.197, "electrons": "23 σ, 24 π, 8 δ", "spin": 1, "S²": 0.75, "highest_filled_level_eV": -2.72, "dipole_D": -2.78, "next_configuration_eV": 0.63, "starts_tried": 6}, {"distance_Å": 0.3, "screening": 0.154, "electrons": "23 σ, 24 π, 8 δ", "spin": 1, "S²": 0.75, "highest_filled_level_eV": -2.78, "dipole_D": -2.94, "next_configuration_eV": 0.83, "starts_tried": 6}, {"distance_Å": 0.35, "screening": 0.124, "electrons": "23 σ, 24 π, 8 δ", "spin": 1, "S²": 0.75, "highest_filled_level_eV": -2.97, "dipole_D": -2.61, "starts_tried": 6}, {"distance_Å": 0.4, "screening": 0.102, "electrons": "23 σ, 24 π, 8 δ", "spin": 1, "S²": 0.75, "highest_filled_level_eV": -3.22, "dipole_D": -2.29, "starts_tried": 7}, {"distance_Å": 0.45, "screening": 0.084, "electrons": "23 σ, 24 π, 8 δ", "spin": 1, "S²": 0.75, "highest_filled_level_eV": -4.09, "dipole_D": 1.2, "starts_tried": 10}, {"distance_Å": 0.5, "screening": 0.0681, "electrons": "24 σ, 23 π, 8 δ", "spin": 1, "S²": 0.78, "highest_filled_level_eV": -4.32, "dipole_D": 4.13, "starts_tried": 14}, {"distance_Å": 0.6, "screening": 0.0458, "electrons": "24 σ, 23 π, 8 δ", "spin": 1, "S²": 0.77, "highest_filled_level_eV": -3.72, "dipole_D": 5.22, "spin_in_other_methods": {"Hartree–Fock": 3}, "next_configuration_eV": 0.55, "starts_tried": 15}, {"distance_Å": 0.7, "screening": 0.0326, "electrons": "24 σ, 23 π, 8 δ", "spin": 1, "S²": 1.11, "highest_filled_level_eV": -3.79, "dipole_D": 4.25, "spin_in_other_methods": {"MP2": 3}, "next_configuration_eV": 0.45, "starts_tried": 17}, {"distance_Å": 0.8, "screening": 0.0241, "electrons": "24 σ, 23 π, 8 δ", "spin": 1, "S²": 0.8, "highest_filled_level_eV": -3.48, "dipole_D": 2.88, "spin_in_other_methods": {"Hartree–Fock": 3}, "next_configuration_eV": 0.39, "starts_tried": 16}, {"distance_Å": 0.9, "screening": 0.0179, "electrons": "24 σ, 23 π, 8 δ", "spin": 1, "S²": 0.77, "highest_filled_level_eV": -3.81, "dipole_D": 1.75, "next_configuration_eV": 0.97, "starts_tried": 15}, {"distance_Å": 1.0, "screening": 0.0131, "electrons": "24 σ, 24 π, 7 δ", "spin": 1, "S²": 0.76, "highest_filled_level_eV": -4.23, "dipole_D": 1.3, "next_configuration_eV": 0.81, "starts_tried": 15}, {"distance_Å": 1.1, "screening": 0.00933, "electrons": "24 σ, 24 π, 7 δ", "spin": 1, "S²": 0.76, "highest_filled_level_eV": -3.51, "dipole_D": 1.38, "spin_in_other_methods": {"Hartree–Fock": 3}, "next_configuration_eV": 0.59, "starts_tried": 16}, {"distance_Å": 1.2, "screening": 0.00661, "electrons": "25 σ, 24 π, 6 δ", "spin": 3, "S²": 3.77, "highest_filled_level_eV": -3.73, "dipole_D": 3.02, "spin_in_other_methods": {"LDA": 1, "ωB97M-V": 1, "MP2": 1, "CCSD(T)": 1}, "next_configuration_eV": 0.17, "starts_tried": 18}, {"distance_Å": 1.3, "screening": 0.00461, "electrons": "25 σ, 24 π, 6 δ", "spin": 3, "S²": 3.77, "highest_filled_level_eV": -3.94, "dipole_D": 3.1, "next_configuration_eV": 0.87, "starts_tried": 16}, {"distance_Å": 1.4, "screening": 0.0032, "electrons": "25 σ, 24 π, 6 δ", "spin": 3, "S²": 3.77, "highest_filled_level_eV": -4.26, "dipole_D": 2.72, "starts_tried": 15}, {"distance_Å": 1.5, "screening": 0.00219, "electrons": "25 σ, 24 π, 6 δ", "spin": 3, "S²": 3.79, "highest_filled_level_eV": -4.2, "dipole_D": 2.39, "starts_tried": 15}, {"distance_Å": 1.6, "screening": 0.00147, "electrons": "25 σ, 24 π, 6 δ", "spin": 3, "S²": 3.81, "highest_filled_level_eV": -4.04, "dipole_D": 2.23, "starts_tried": 15}, {"distance_Å": 1.8, "screening": 0.0006, "electrons": "25 σ, 24 π, 6 δ", "spin": 3, "S²": 3.86, "highest_filled_level_eV": -3.92, "dipole_D": 2.16, "spin_in_other_methods": {"Hartree–Fock": 5}, "next_configuration_eV": 0.43, "starts_tried": 17}, {"distance_Å": 2.0, "screening": 0.000109, "electrons": "26 σ, 23 π, 6 δ", "spin": 5, "S²": 8.87, "highest_filled_level_eV": -4.3, "dipole_D": 0.86, "spin_in_other_methods": {"ωB97M-V": 3}, "next_configuration_eV": 0.29, "starts_tried": 19}, {"distance_Å": 2.2, "screening": -0.000202, "electrons": "26 σ, 23 π, 6 δ", "spin": 5, "S²": 9.01, "highest_filled_level_eV": -3.89, "dipole_D": 1.09, "next_configuration_eV": 0.43, "starts_tried": 21}, {"distance_Å": 2.4, "screening": -0.000338, "electrons": "26 σ, 23 π, 6 δ", "spin": 5, "S²": 9.2, "highest_filled_level_eV": -3.63, "dipole_D": 1.28, "spin_in_other_methods": {"Hartree–Fock": 7}, "next_configuration_eV": 0.13, "starts_tried": 21}]}, "convergence_with_the_basis": [{"distance_Å": 0.35, "r²SCAN_eV": {"double_zeta": 2805.4, "triple_zeta": 2781.9, "quadruple_zeta": 2779.5}, "triple_over_quadruple_in_%": 0.1}, {"distance_Å": 0.7, "r²SCAN_eV": {"double_zeta": 368.3, "triple_zeta": 365.7, "quadruple_zeta": 365.1}, "triple_over_quadruple_in_%": 0.2}, {"distance_Å": 1.3, "r²SCAN_eV": {"double_zeta": 28.12, "triple_zeta": 27.89, "quadruple_zeta": 27.84}, "triple_over_quadruple_in_%": 0.2}, {"distance_Å": 1.8, "r²SCAN_eV": {"double_zeta": 2.71, "triple_zeta": 2.621, "quadruple_zeta": 2.606}, "triple_over_quadruple_in_%": 0.6}], "against_VASP": {"about": "How close VASP's PAW files can come. These are other runs than those above: r²SCAN without spin and with Fermi smearing of 0.3 eV, for the pair and its atoms, so that both codes treat spin and occupations alike. The values are free energies. VASP had its PBE-made files, a cubic box of 11 Å and the stated cutoff. Its error is against PySCF with all electrons, and includes those of its frozen cores, its overlapping spheres, its cutoff and its box, and that of PySCF's basis. The box's reached 3.5% in tests with Cs, at 3 eV. VASP's error is given as a percentage only where the all-electron repulsion is over 3 eV. A null is a run that didn't converge or finish, as VASP's may not where its spheres overlap far.", "values": [{"distance_Å": 0.8, "all_electrons_eV": 232.8, "VASP_eV": {"Al and Mo at 400 eV": 48.19, "Al and Mo_pv at 400 eV": 79.0, "Al_sv_GW and Mo_sv_GW at 900 eV": null}, "error_in_%": {"Al and Mo at 400 eV": -79.3, "Al and Mo_pv at 400 eV": -66.1}}, {"distance_Å": 0.9, "all_electrons_eV": 152.8, "VASP_eV": {"Al and Mo at 400 eV": 36.22, "Al and Mo_pv at 400 eV": 56.74, "Al_sv_GW and Mo_sv_GW at 900 eV": null}, "error_in_%": {"Al and Mo at 400 eV": -76.3, "Al and Mo_pv at 400 eV": -62.9}}, {"distance_Å": 1.0, "all_electrons_eV": 99.24, "VASP_eV": {"Al and Mo at 400 eV": 28.42, "Al and Mo_pv at 400 eV": 42.92, "Al_sv_GW and Mo_sv_GW at 900 eV": 82.42}, "error_in_%": {"Al and Mo at 400 eV": -71.4, "Al and Mo_pv at 400 eV": -56.8, "Al_sv_GW and Mo_sv_GW at 900 eV": -16.9}}, {"distance_Å": 1.1, "all_electrons_eV": 63.16, "VASP_eV": {"Al and Mo at 400 eV": 22.7, "Al and Mo_pv at 400 eV": 33.28, "Al_sv_GW and Mo_sv_GW at 900 eV": 60.01}, "error_in_%": {"Al and Mo at 400 eV": -64.1, "Al and Mo_pv at 400 eV": -47.3, "Al_sv_GW and Mo_sv_GW at 900 eV": -5.0}}, {"distance_Å": 1.2, "all_electrons_eV": 39.83, "VASP_eV": {"Al and Mo at 400 eV": 17.93, "Al and Mo_pv at 400 eV": 25.49, "Al_sv_GW and Mo_sv_GW at 900 eV": 39.91}, "error_in_%": {"Al and Mo at 400 eV": -55.0, "Al and Mo_pv at 400 eV": -36.0, "Al_sv_GW and Mo_sv_GW at 900 eV": 0.2}}, {"distance_Å": 1.3, "all_electrons_eV": 24.99, "VASP_eV": {"Al and Mo at 400 eV": 13.63, "Al and Mo_pv at 400 eV": 18.73, "Al_sv_GW and Mo_sv_GW at 900 eV": 25.41}, "error_in_%": {"Al and Mo at 400 eV": -45.5, "Al and Mo_pv at 400 eV": -25.1, "Al_sv_GW and Mo_sv_GW at 900 eV": 1.7}}, {"distance_Å": 1.4, "all_electrons_eV": 15.43, "VASP_eV": {"Al and Mo at 400 eV": 9.75, "Al and Mo_pv at 400 eV": 12.97, "Al_sv_GW and Mo_sv_GW at 900 eV": 15.71}, "error_in_%": {"Al and Mo at 400 eV": -36.8, "Al and Mo_pv at 400 eV": -16.0, "Al_sv_GW and Mo_sv_GW at 900 eV": 1.8}}, {"distance_Å": 1.5, "all_electrons_eV": 9.079, "VASP_eV": {"Al and Mo at 400 eV": 6.388, "Al and Mo_pv at 400 eV": 8.265, "Al_sv_GW and Mo_sv_GW at 900 eV": 9.24}, "error_in_%": {"Al and Mo at 400 eV": -29.6, "Al and Mo_pv at 400 eV": -9.0, "Al_sv_GW and Mo_sv_GW at 900 eV": 1.8}}, {"distance_Å": 1.6, "all_electrons_eV": 4.807, "VASP_eV": {"Al and Mo at 400 eV": 3.617, "Al and Mo_pv at 400 eV": 4.621, "Al_sv_GW and Mo_sv_GW at 900 eV": 4.893}, "error_in_%": {"Al and Mo at 400 eV": -24.7, "Al and Mo_pv at 400 eV": -3.9, "Al_sv_GW and Mo_sv_GW at 900 eV": 1.8}}, {"distance_Å": 1.8, "all_electrons_eV": 0.015, "VASP_eV": {"Al and Mo at 400 eV": -0.158, "Al and Mo_pv at 400 eV": 0.052, "Al_sv_GW and Mo_sv_GW at 900 eV": 0.039}}, {"distance_Å": 2.0, "all_electrons_eV": -2.05, "VASP_eV": {"Al and Mo at 400 eV": -2.042, "Al and Mo_pv at 400 eV": -2.021, "Al_sv_GW and Mo_sv_GW at 900 eV": -2.044}}]}, "notes_on_the_results": {"doubts": ["At 0.9 Å a coupled-cluster amplitude is over 0.25, so one determinant describes the pair poorly, and MP2 and CCSD(T) are less sure there."]}, "run_times": ["a free atom's levels in PySCF, in r²SCAN and then Hartree–Fock, to choose its frozen core, 2 runs (1 atoms): 2 to 10 s each on 16 vCPUs (AMD EPYC).", "all-electron runs of a free atom in PySCF: a search of its configurations in r²SCAN, and then LDA, PBE0, ωB97M-V, Hartree–Fock, MP2 and CCSD(T), 2 runs (1 atoms): 10 to 226 s each on 16 vCPUs (AMD EPYC).", "all-electron runs of the pair at each distance in PySCF: a search of its configurations in r²SCAN, and then LDA, PBE0, ωB97M-V, Hartree–Fock, MP2 and CCSD(T) (2 atoms): 8,387 s on 32 vCPUs (Intel Xeon).", "a search of the pair's configurations, in all-electron Hartree–Fock in PySCF (2 atoms): 1,067 s on 16 vCPUs (AMD EPYC).", "all-electron runs of a free atom in PySCF, from each high-spin filling of its s and d orbitals: r²SCAN, LDA, PBE0, ωB97M-V, Hartree–Fock, MP2 and CCSD(T) (1 atoms): 265 s on 16 vCPUs (Intel Xeon).", "all-electron r²SCAN single points without spin in PySCF, of the pair and its atoms (2 atoms): 117 s on 16 vCPUs (Intel Xeon)."]}